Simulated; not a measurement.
{"formula": "Tl2PuBr6", "space_group": "P-31m", "property": "Bader charges", "method": {"name": "r²SCAN+rVV10, with Bader's analysis of the density", "program": "our DFT code", "known_error": "In our tests on over 100 crystals, our DFT code's and VASP's mean charges of an element differed by 0.01 e in the median, and by about 0.3 e at most, in perchlorates, where our DFT code's match a calculation with all the electrons."}, "notes": ["A Bader charge is not an oxidation state: in a salt it's usually smaller, and in an alloy it also counts how the atoms share the space.", "Our own script averages the atoms' charges, and gives any maximum of the density on a bond between two like atoms of a non-metal or metalloid to those atoms.", "The values leave out spin–orbit coupling.", "The remaining notes are on the crystal's structure and ground state.", "A partly filled 5f shell has several states in r²SCAN, and a calculation can end in one that is up to 0.1 eV per atom above the lowest, with another gap and another ranking of the magnetic orders.", "r²SCAN puts the filled 5f levels of plutonium too high and the empty ones too low, so the real gap may be much wider than r²SCAN's, as it was by 1.5 to 2 eV in our tests of three dioxides.", "r²SCAN+rVV10 can choose the wrong magnetic order, or give one to a crystal that really has none."], "caution": "The crystal's structure or ground state is in some doubt; see the notes after the results.", "structure": {"cell": {"a": 7.903, "c": 6.373}, "sites": [["Tl", "2c", "1/3", "2/3", 0], ["Pu", "1a", 0, 0, 0], ["Br", "6k", 0.2842, 0, 0.2534]], "relaxed_in": "r²SCAN+rVV10", "starting_structure": "a calculated one, made by putting other elements into a structure from the Materials Project or the Crystallography Open Database and relaxing it with the learned potential PET-OMat"}, "values": {"mean_charges_e": {"Tl": 0.7, "Pu": 2.05, "Br": -0.57}, "mean_basin_volumes_Å3": {"Tl": 32.9, "Pu": 19.3, "Br": 39.8}}, "ground_state": {"method": "r²SCAN+rVV10", "program": "our DFT code", "energy_above_hull_meV_per_atom": 54, "magnetic_order": "antiferromagnetic", "kind_of_order_is_decided_in_this_method": false}, "notes_on_the_results": {"notes": ["The basins leave out 6% of the cell, where the density is under 0.001 electrons per bohr³.", "The remaining notes are on the crystal's structure and ground state.", "The crystal lies 54 meV per atom above another structure of this formula, one from Alexandria in space group P2_1/c.", "The ground state's moments on plutonium are the spins alone, without the orbital moments that spin–orbit coupling brings. The real moments on plutonium, and their order, may be quite different, or they may vanish.", "The magnetic order is undecided, since the lowest states are too close to rank with confidence.", "The gap depends on the order: in r²SCAN+rVV10 and on the same k-points, another state, with a net moment of 4.0 μB per formula unit, has a gap that is 0.12 eV narrower."]}, "run_times": {"this_property": ["Our DFT code, r²SCAN+rVV10 single point with Bader charges (18 atoms, 96 k-points, spin-polarised): 73 s on 16 vCPUs (AMD EPYC)."]}}